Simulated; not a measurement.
{"film": "amorphous InGaZnO₄ of low density (5.53 g/cm³)", "defect": "one added H", "method": "Plane-wave PAW DFT in VASP 6.6.1, with the potentials In_d, Ga_d_GW, Zn, O and H, at 450 eV, in a periodic amorphous cell of about 72 metal atoms, made self-consistent at the one k-point (¼, ¼, ¼). Each run begins with a rough one in PBEsol, which in a charged cell gives a BRMIX warning, as it starts from neutral atoms. Every run is a single point at a structure that r²SCAN relaxed in our DFT code, in a cell that a learned potential had quenched. A defect's structure is a minimum from a search about one site. It needn't be the lowest there, nor its charge the stable one. The cell has one defect for about 100 O, and a uniform background cancels any charge. Its O are matched to the perfect film's by the least movement, which also names any vacant site, and a distance from the defect is from the nearest of that site and its H. r²SCAN and LAK are meta-GGAs, and HSE06 is a screened hybrid. A quadrupole coupling, as NMR sees it, is C_Q = eQV_zz/h, where V_zz is the largest principal value in size of the electric field gradient at the nucleus, with the atoms at rest and no spin. η is that tensor's asymmetry, from 0 to 1, and near 1 the sign of C_Q means little. Q is 2.85783 for ²H, −25.58 for ¹⁷O, 772 for ¹¹⁵In, 107 for ⁷¹Ga and 122 for ⁶⁷Zn, in mb (Pyykkö, Mol. Phys. 116, 1328, 2018), the last good to 8%. The cores are frozen, so their polarisation is left out. The atoms described are any H, any hydroxyl's O, the nearest metal to any H on metal and, where electrons are trapped, the nearby metal or pair of metals whose spheres gain most s electrons in r²SCAN. Beside an H, those must also match the metals that hold the electrons in our DFT code. If that leaves no O or no metal, the most changed one is added, which is that within 4 Å whose 1s level the defect moves most, up or down. In, Ga and Zn count as bonded to O within 2.65, 2.35 and 2.5 Å, and to H within 2.45, 2.2 and 2.25, and H to O within 1.3.", "film's_making": "The film is modelled by 8 cubic, periodic and stoichiometric cells of 168 atoms, with no surface and no hydrogen of their own. A learned potential cooled each from a melt, at 10 K/ps from 1,900 to 700 K, in a swollen box that it then released, which left it less dense, with wider voids. r²SCAN relaxed the cells to zero pressure, though a cube keeps a shear stress of about 1 GPa, and aged them: it put a vacancy (neutral, and +2) or a proton at each O, or a hydride beside each metal atom, relaxed, undid that and relaxed again, and kept any form that was over 0.04 eV lower with no O–O or metal–metal bond. A wider search can still find lower ones. A sputtered or ALD film isn't made so, and its structure may differ.", "known_errors": "Against PySCF's r²SCAN with all electrons in 11 small molecules, the gradients at In, Ga and Zn were on average 10 to 12% too small with the usual potentials, and 2 to 4% with semicore ones, which free the next s and p shells. With either they were about 4% too small at O, and 3% too large at H. In four cells of amorphous InGaZnO₄, semicore potentials raised In's by 10%, Ga's by 9% and Zn's by 4%. No value here is corrected for that. In five defects' cells with the usual potentials, a cutoff of 600 eV or four k-points moved an element's in r²SCAN by under 1% on average. No larger cell was tried, and no second code has repeated a film.", "lab_check": "Against seven measured couplings of Zn, Ga and O in crystalline oxides and hydroxides, r²SCAN's median miss was 20%, which misses our bar of 15%, LAK's 20% and HSE06's 18%. r²SCAN's were 20 to 26% too small at three Ga, 43% at the one Zn, and up to 17% too large at three O. With semicore potentials, which we tried afterwards, its median miss was 18%. We found none at In or H, or in a film.", "series": "Quadrupole couplings: added H atoms in amorphous InGaZnO₄ of low density (5.53 g/cm³)", "cell": {"name": "cell 2, site 81", "atoms_with_no_defect": "In24 Ga24 Zn24 O96", "side_Å": 12.94, "film's_density_g/cm³": 5.53}, "charge": "−1", "hydrogen_is": "H on metal", "atoms_within_4_Å_of_the_defect_or_described_below,_by_their_numbers_in_this_cell,_xyz_in_Å": "H 168: 0.00 0.00 0.00; Zn 62: -1.02 1.22 0.76; In 15: -0.98 -0.27 -1.66; O 95: -0.62 -2.23 -0.75; Zn 50: 1.78 0.30 1.72; O 139: 0.09 0.96 2.32; O 130: 2.34 1.11 -0.16; O 124: -2.31 1.01 -0.67; O 81: 0.53 1.15 -2.28; Ga 35: 1.19 2.33 -0.98; O 77: -0.23 3.01 0.08; In 18: 0.40 -2.86 1.17; O 108: 1.88 -1.61 1.91; Zn 67: 0.96 -2.70 -1.95; O 94: -0.33 -1.40 -3.37; In 3: 3.38 -0.18 -1.43; O 109: -1.40 -2.66 2.17; O 154: -2.67 0.50 2.67; O 92: 2.32 -1.46 -2.73; Ga 32: -1.13 1.09 3.63", "about_this_form": ["This form came from a search for H on metal, which usually isn't the lowest at this charge: in r²SCAN a hydroxyl beside a metal–metal bond is often lower."], "nuclei": [{"nucleus": "²H of atom 168", "is": "an H on metal", "neighbours_(and_how_many_O_each_metal_has)": "Zn at 1.76 Å (3 O), In at 1.94 Å (5 O); nearest O at 2.44 and 2.51 Å", "C_Q_MHz": {"r²SCAN": -0.032, "LAK": -0.033, "HSE06": -0.033}, "η": {"r²SCAN": 0.69, "LAK": 0.71, "HSE06": 0.67}}, {"nucleus": "¹⁷O of atom 124", "is": "the most changed O within 4 Å", "neighbours_(and_how_many_O_each_metal_has)": "Zn at 1.94 Å (3 O), In at 2.07 Å (6 O), In at 2.10 Å (5 O)", "from_the_defect_Å": 2.61, "in_the_perfect_film": "Zn at 1.87 Å (4 O), In at 2.06 Å (5 O), In at 2.13 Å (6 O)", "moved_from_there_Å": 0.14, "in_the_perfect_film_in_r²SCAN": {"C_Q_MHz": 5.45, "η": 0.25}, "C_Q_MHz": {"r²SCAN": 4.54, "LAK": 4.15, "HSE06": 4.79}, "η": {"r²SCAN": 0.21, "LAK": 0.17, "HSE06": 0.27}}, {"nucleus": "⁶⁷Zn of atom 62", "is": "the nearest metal to an H on metal", "neighbours": "O at 1.93, 1.94 and 2.07 Å; H at 1.76 Å; nearest metal In at 2.84 Å", "from_the_defect_Å": 1.76, "in_the_perfect_film": "O at 1.87, 1.91, 2.05 and 2.31 Å; nearest metal Ga at 2.75 Å", "moved_from_there_Å": 0.33, "in_the_perfect_film_in_r²SCAN": {"C_Q_MHz": 42.3, "η": 0.79}, "C_Q_MHz": {"r²SCAN": -31.1, "LAK": -31.0, "HSE06": -32.3}, "η": {"r²SCAN": 0.5, "LAK": 0.5, "HSE06": 0.47}}], "other_atoms_within_4_Å": {"columns": "the atom (and its neighbours), its distance from the defect in Å, C_Q in MHz in the perfect film in r²SCAN, the same here in r²SCAN, LAK and HSE06, and η here in r²SCAN", "rows": ["In 15 (5 O and 1 H, was 5 O) 1.94 297 -185 -183 -197 0.30", "O 95 (In2GaZn) 2.43 2.77 2.93 2.79 3.08 0.53", "Zn 50 (4 O) 2.49 24.0 22.4 22.7 22.7 0.17", "O 139 (GaZn2) 2.51 5.34 5.16 4.79 5.33 0.50", "O 130 (InGaZn2) 2.60 3.80 3.82 3.68 3.93 0.58", "O 81 (In2Ga) 2.61 4.72 3.49 3.17 3.69 0.84", "Ga 35 (4 O) 2.79 -16.6 -14.5 -14.4 -15.0 0.27", "O 77 (InGaZn2) 3.02 -1.94 -2.25 -2.12 -2.35 0.88", "In 18 (6 O) 3.11 232 237 234 249 0.71", "O 108 (In2Zn) 3.13 4.65 4.82 4.38 5.13 0.56", "Zn 67 (5 O) 3.47 -17.8 -14.6 -14.9 -15.3 0.69", "O 94 (InGaZn2) 3.66 3.90 3.62 3.39 3.76 0.69", "In 3 (5 O) 3.68 -98 -121 -119 129 0.99", "O 109 (In2Zn) 3.71 3.90 3.87 3.49 4.14 0.48", "O 154 (GaZn2, was GaZn3) 3.80 3.98 4.67 4.43 4.82 0.46", "O 92 (InGaZn2) 3.87 3.30 2.65 2.49 2.75 0.05", "Ga 32 (4 O) 3.95 17.7 -12.0 -12.0 -12.4 0.72"]}, "run_times": ["r²SCAN ground state, with core levels and field gradients, in VASP, 2 runs (168 to 169 atoms): 1,153 to 1,280 s each on 16 vCPUs (Intel Xeon).", "LAK ground state, with core levels and field gradients, in VASP (169 atoms): 544 s on 16 vCPUs (Intel Xeon).", "HSE06 ground state, with core levels and field gradients, in VASP (169 atoms): 3,931 s on 16 vCPUs (AMD EPYC)."]}